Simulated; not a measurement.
{"formula": "Ba2LaCu3O6", "space_group": "P4/mmm", "property": "relaxed structure and formation energy", "method": {"name": "r²SCAN+U (U = 3 eV on Cu)", "program": "dft", "known_error": "On oxides, oxysalts and halides of mono- and divalent Cu in our tests, each left out of the fit of its elements' energies, it missed measured formation enthalpies by 0.02 eV per atom on average. Its competing phases and elements may have used any of our builds. Put on one zero, their energies agreed within 0.13 meV per atom in nine of ten, but about one magnetic run in fifty ended in another state."}, "notes": ["A learned potential took the relaxation's first steps, and DFT finished it. No distortion of lower symmetry was looked for, except any that an order of spins or orbitals brings, so the crystal may be unstable against one.", "The hull is built from a list of measured and predicted phases of these elements, in the same method. Most of those were relaxed by a learned potential and then loosely by DFT, which in a few left the potential's cell as it was.", "The energies of the metals with a U, and of O₂, F₂ and Cl₂, each have a shift that is fitted to measured formation enthalpies.", "A label such as Cu1 counts that element's sites, in the structure's order.", "The formation energy is relative to bcc Ba, double hcp La, Cu's fitted energy and O₂'s fitted energy.", "Our list of phases has no other structure of this formula, so none was compared.", "The relaxed crystal is itself among the listed phases, one from the Materials Project.", "Its gap is called direct or indirect in the zone of the magnetic cell, which is twice as large as the crystal's primitive cell and folds its bands.", "In our tests on ten oxides and oxychlorides of divalent Cu, the gap in r²SCAN with a U missed measured ones by 0.4 eV on average, and was from 1.0 too narrow to 0.4 too wide.", "r²SCAN+U can choose the wrong magnetic order, or give one to a crystal that really has none."], "caution": "Some of these results are doubtful; see the notes after them.", "values": {"formation_energy_eV_per_atom": -2.163, "energy_above_hull_meV_per_atom": 0, "band_gap_eV": 0.7, "gap_is_direct": false, "least_direct_gap_eV": 1.24, "density_g_per_cm3": 6.34, "volume_Å3_per_atom": 15.28, "magnetic_order": "antiferromagnetic", "kind_of_order_is_decided_in_this_method": true, "net_moment_μB_per_formula_unit": 0.0, "dimensions_of_bonding": 3, "is_polar": false, "nearest_neighbours_Å": {"Cu–O": 1.81, "La–O": 2.52, "Ba–O": 2.81}, "neighbours": {"Ba": "8 O (4 at 2.81 and 4 at 2.88 Å)", "La": "8 O at 2.52 Å [LaO₈ cube]", "Cu1": "2 O at 1.81 Å (180° apart)", "Cu2": "5 O (4 at 1.97 and 1 at 2.35 Å) [CuO₅ square pyramid]", "O1": "2 Cu at 1.81 and 2.35 Å (180° apart) and 4 Ba at 2.81 Å", "O2": "2 Cu at 1.97 Å (167° apart), 2 La at 2.52 Å and 2 Ba at 2.88 Å"}, "shortest_distances_of_other_pairs_Å": {"La–Cu": 3.31, "Ba–Cu": 3.35, "Cu–Cu": 3.62, "Ba–La": 3.7, "Ba–Ba": 3.92, "La–La": 3.92}, "lowest_mixture_of_other_formulas": [{"formula": "BaCuO2", "space_group": "Cmcm", "share_of_atoms": 0.5, "formation_energy_eV_per_atom": -1.914, "structure_is_from": "the Materials Project"}, {"formula": "La2CuO4", "space_group": "I4/mmm", "share_of_atoms": 0.292, "formation_energy_eV_per_atom": -2.946, "structure_is_from": "the Materials Project"}, {"formula": "BaCu2O2", "space_group": "I4_1/amd", "share_of_atoms": 0.208, "formation_energy_eV_per_atom": -1.573, "structure_is_from": "the Materials Project"}], "energy_above_that_mixture_meV_per_atom": -19}, "structure": {"cell": {"a": 3.917, "c": 11.947}, "sites": [["Ba", "2g", 0, 0, 0.3097], ["La", "1a", 0, 0, 0], ["Cu", "1d", 0.5, 0.5, 0.5], ["Cu", "2h", 0.5, 0.5, 0.1515], ["O", "2h", 0.5, 0.5, 0.3485], ["O", "4i", 0, 0.5, 0.1325]], "relaxed_in": "r²SCAN+U (U = 3 eV on Cu)", "before_relaxation": {"source": "a calculated one from the Materials Project", "space_group": "P4/mmm", "cell": {"a": 3.954, "c": 12.052}, "sites": [["Ba", "2g", 0, 0, 0.3088], ["La", "1a", 0, 0, 0], ["Cu", "1d", 0.5, 0.5, 0.5], ["Cu", "2h", 0.5, 0.5, 0.1489], ["O", "2h", 0.5, 0.5, 0.3499], ["O", "4i", 0, 0.5, 0.1317]]}}, "notes_on_the_results": {"notes": ["Through its 8 O, Ba shares faces with 4 Ba, 1 La and 4 Cu, and corners with 4 Ba, 4 La and 4 Cu. Through its 8 O, La shares faces with 2 Ba, edges with 4 La and 8 Cu, and corners with 8 Ba. Through its 2 O, Cu1 shares corners with 8 Ba and 2 Cu (Cu–O–Cu 180°). Through its 5 O, Cu2 shares faces with 4 Ba, edges with 4 La, and corners with 5 Cu (Cu–O–Cu 167 to 180°).", "Occupations of the d shells' natural orbitals, out of 1 for each spin, with U = 3 eV on Cu: Cu1, 1.00 × 4, 0.85 in both spins; Cu2, majority 1.00 × 3, 0.98, 0.97 and minority 1.00 × 3, 0.97, 0.43.", "The electrons with a U may settle in several states, and this is the lowest that a search found in this cell."]}, "run_times": {"relaxation_and_ground_state": ["r²SCAN+U single point, 15 runs: from 9 s (12 atoms, 144 k-points, light settings) to 50 s (24 atoms, 72 k-points, spin-polarised, light settings) on 4 vCPUs (AMD EPYC), summing to 5.8 min.", "r²SCAN+U single point, 4 runs (spin-polarised): from 13 s (24 atoms, 72 k-points, light settings) to 26 s (12 atoms, 486 k-points) on 16 vCPUs (AMD EPYC), summing to 73 s.", "r²SCAN+U search for the lowest filling of the orbitals, 2 runs (spin-polarised, light settings): 20 s (24 atoms, 8 k-points) and 59 s (12 atoms, 16 k-points) on 4 vCPUs (AMD EPYC).", "r²SCAN+U relaxation, 2 runs (spin-polarised): 32 s (12 atoms, 196 k-points, 11 steps) and 33 s (24 atoms, 64 k-points, 6 steps) on 16 vCPUs (AMD EPYC).", "r²SCAN+U single point with band energies, 2 runs (24 atoms, 100 k-points, spin-polarised): 24 s (bands at 12 k-points) and 36 s (bands at 59 k-points) on 16 vCPUs (AMD EPYC).", "Together these used 81 vCPU-minutes."]}}